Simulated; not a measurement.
{"formula": "Zr2Mn3Ga", "space_group": "R-3m", "property": "altermagnetism and spin splitting", "method": {"name": "r²SCAN", "program": "dft", "known_error": "Its classing of a given order agreed with a second analysis for all 137 antiferromagnets in our tests, so it is as sure as the calculated order and structure."}, "notes": ["The remaining notes are on the crystal's structure and ground state.", "r²SCAN can give a metal moments that are too large, or that the real one lacks, and can choose the wrong order.", "r²SCAN's large moments on Mn made several metals' volumes over 5% too large in our tests."], "caution": "The crystal's structure or ground state is in some doubt; see the notes after the results.", "structure": {"cell": {"a": 5.227, "c": 12.796}, "sites": [["Zr", "6c", 0, 0, 0.3793], ["Mn", "9d", 0.5, 0, 0.5], ["Ga", "3a", 0, 0, 0]], "relaxed_in": "r²SCAN", "starting_structure": "a calculated one from the Alexandria database"}, "values": {"is_altermagnet": false, "largest_spin_moment_within_a_sphere_μB": 3.46}, "ground_state": {"method": "r²SCAN", "program": "dft", "energy_above_hull_meV_per_atom": 23, "magnetic_order": "antiferromagnetic"}, "notes_on_the_results": {"notes": ["In the calculated order, spins are opposed in 2/3 of the Mn–Mn pairs at 2.61 Å. The real crystal's pattern can be another.", "It isn't an altermagnet, since a translation takes one spin's atoms to the other's, which makes the two spins' bands the same at every k-point. None of the orders that were searched is one.", "The remaining notes are on the crystal's structure and ground state.", "Another structure of this formula, one built by analogy with a form of Zr₂Fe₃Ga, in space group P6_3/mmc, lies 18 meV per atom below the crystal.", "A non-collinear magnetic order, of which none was calculated, is likely to be lower.", "In its magnetic order, a distortion strains the crystal by up to 1.9% and shifts atoms by up to 0.02 Å, which is averaged out in the structure that is given."]}}